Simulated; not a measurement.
{"formula": "Ba3Ti2O7", "space_group": "Fmm2", "property": "point defect", "of": {"defect": "O vacancy", "site": ["O", "4a", 0, 0, 0.5147]}, "method": {"name": "DD-RSH-CAM supercell at one k-point, with the atoms held where r²SCAN left them after a search in PBEsol, and corrected for its size", "program": "VASP 6.6.1, with our DFT code for the band gap and the permittivities, and pydefect 0.10.1 for the correction", "known_error": "Seven anion vacancies' levels were 0.2 eV from measured ones on average."}, "notes": ["The remaining notes are on the crystal's structure and ground state.", "The gap in r²SCAN is typically 20 to 30% too narrow, by our tests."], "caution": "Some of these results are doubtful; see the notes after them.", "values": {"stable_charges": null, "transition_levels": null}, "structure": {"cell": {"a": 5.697, "b": 21.234, "c": 5.714}, "sites": [["Ba", "4a", 0, 0, 0], ["Ba", "8c", 0, 0.1835, 0.0014], ["Ti", "8c", 0, 0.095, 0.4882], ["O", "4a", 0, 0, 0.5147], ["O", "8c", 0, 0.1861, 0.5142], ["O", "16e", 0.245, 0.0945, 0.2659]], "relaxed_in": "r²SCAN", "starting_structure": "a calculated one from the Materials Project"}, "ground_state": {"method": "r²SCAN", "program": "our DFT code", "energy_above_hull_meV_per_atom": 5, "magnetic_order": "none"}, "notes_on_the_results": {"notes": ["Charges from +2 to 0 were calculated, in a supercell of 108 atoms whose images lie 12.1 Å apart. There, at one mean-value k-point, away from Γ, VASP relaxed eight defect structures with PBEsol, and then, with r²SCAN, the best at each charge that the defect held. A relaxation stops, often at its first step in the second functional, once it is predicted to gain under 4 meV more in the first or 8 meV in the second, and that gain is counted. One that runs out of steps may have up to 50 meV left. The size correction (after Kumagai and Oba) uses a static permittivity of 27 to 50 by axis. Of three sites it is on the one that is lowest at a charge of +2, by 0.41 and 0.58 eV in PBEsol. Its other charges were started only there, and on another site its levels may differ.", "VASP then ran DD-RSH-CAM on two of the defect's structures and on the perfect cell, with the atoms held. Those are the states that were stable in r²SCAN or might become so, and the hybrid hasn't tested any other charge. The valence-band top is the perfect cell's highest level, moved by r²SCAN's step from its k-point to the true top, and the gap of 5.0 eV is DD-RSH-CAM's by our DFT code. DD-RSH-CAM's share of exact exchange falls from 100% at short range to 20% at long range, which is the inverse of the crystal's electronic permittivity, and is half way between at 0.3 Å. Where a band edge is made of d levels whose shell isn't full, DD-RSH-CAM's gap can be far too wide: by 1 to 3 eV in the monoxides from MnO to NiO (Liu et al., 2020, J. Phys.: Condens. Matter 32, 015502). In our tests it is 0.7 eV too wide in TiO₂, whose shell is empty, and in LiCoO₂, whose cobalt has no moment, it is 6.5 eV where HSE06 gives 4.2.", "Its levels in DD-RSH-CAM aren't settled, since at a charge of +1 a carrier has a wide orbital, which in so small a cell gains up to 0.3 eV too much by exchange with itself.", "Counting from the valence-band top, the study from r²SCAN's energies, in HSE06's gap of 3.9 eV, has (+2/+1) not settled; (+1/0) not settled. Not all of that study's levels are settled.", "These further numbers aren't settled. By DD-RSH-CAM's own states, at +2 and +1, (+2/+1) lies 0.57 eV below the conduction-band bottom. The energy of an electron in a wide orbital depends on the cell. At its one k-point, the perfect crystal's lowest empty level lies 0.00 eV above the conduction-band bottom, and the electron gains up to 0.31 eV by exchange with itself."]}, "run_times": {"this_property": ["Our DFT code, r²SCAN DFPT permittivity and Born charges with their ground state (12 atoms, 96 k-points, further k-points of its own for the field's response): 16 s on 16 vCPUs (AMD EPYC).", "Our DFT code, RPA@r²SCAN dielectric matrix at one q-point with its ground state (12 atoms, 9 k-points, 721 empty bands, 150 eV screening cutoff): 28 s on 16 vCPUs (AMD EPYC).", "Our DFT code, DD-RSH-CAM single point (12 atoms, 64 k-points): 22 min on 16 vCPUs (AMD EPYC).", "Our DFT code, DD-RSH-CAM's screened stand-in single point with band energies (12 atoms, 64 k-points, bands at 2 k-points): 22 min on 16 vCPUs (AMD EPYC).", "Our DFT code, r²SCAN single point (12 atoms, 64 k-points): 15 s on 4 vCPUs (Intel Xeon Platinum 8375C).", "Our DFT code, HSE06 single point with band energies (12 atoms, 64 k-points, bands at 2 k-points): 19 min on 16 vCPUs (AMD EPYC).", "Our DFT code, r²SCAN single point with band energies (12 atoms, 135 k-points, bands at 4 k-points): 16 s on 4 vCPUs (AMD EPYC).", "Our DFT code, r²SCAN DFPT Γ-point phonons, permittivity and Born charges with their ground state (12 atoms, 96 k-points, further k-points of its own for the field's response): 36 s on 16 vCPUs (AMD EPYC).", "pydefect, finite-size charge corrections, 11 runs: 2 to 4 s each on 4 vCPUs, summing to 30 s.", "Its runs, timed or not, include those on the perfect crystal, and the semilocal search for the defect's structures."]}}